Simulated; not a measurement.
{"formula": "CrMnCuAu", "space_group": "I-4m2", "property": "Mössbauer parameters", "of": {"nucleus": "197Au"}, "method": {"name": "r²SCAN", "program": "dft", "known_error": "Those of linear gold(I) were 11 to 38% too small, and those of square-planar gold(III) up to 1.9 mm/s off, most of all where the measured one is near zero. These runs use the DFT code's usual PAW data, as the ground state did."}, "notes": ["The hyperfine field rests on the calculated magnetic order, leaves out its orbital and dipolar parts, which can be as large, and isn't given as a value. It has hardly been tested at this nucleus, and may be several times off.", "Spin–orbit coupling is left out, which can move the gradients at and beside Au. In our tests it moved some heavy elements' by next to nothing, and Bi's in Bi₂Se₃ by over half.", "The gradients are those of the magnetic state, whose order, uneven filling of the orbitals or slight distortion can give a site a gradient or an asymmetry that the structure's symmetry forbids.", "The line was fitted to shifts from −1.47 to +2.45 mm/s, so one outside that range may be further off.", "The remaining notes are on the crystal's structure and ground state.", "r²SCAN puts the magnetic metals Cr, Fe and Co too low in energy beside many of their compounds, so one that has been made can seem unstable, most of all where that element is among its competing phases.", "r²SCAN can give a metal moments that are too large, or that the real one lacks, and can choose the wrong order."], "values": {"sites": {"Au": {"isomer_shift_mm_per_s": null, "quadrupole_splitting_mm_per_s": -0.36, "Vzz_1e21_V_per_m2": -3.4, "asymmetry": 0, "Vzz_axis": "along c", "contact_hyperfine_field_T": null}}}, "structure": {"cell": {"a": 3.873, "c": 7.759}, "sites": [["Cr", "2a", 0, 0, 0], ["Mn", "2c", 0, 0.5, 0.25], ["Cu", "2d", 0, 0.5, 0.75], ["Au", "2b", 0, 0, 0.5]], "relaxed_in": "r²SCAN", "starting_structure": "a calculated one from the Alexandria database"}, "ground_state": {"method": "r²SCAN", "program": "dft", "energy_above_hull_meV_per_atom": 39, "magnetic_order": "ferrimagnetic"}, "notes_on_the_results": {"notes": ["The parameters are for atoms at rest. Velocities are for the γ ray of 77.3 keV. The splitting has the sign of eQVzz, for the ground level's tabulated quadrupole moment Q of +547 mb (Stone, IAEA, INDC(NDS)-0833, 2021).", "At Au the isomer shift comes out as +4.13 mm/s.", "At Au the calculation gives a contact hyperfine field of +22.1 T, counted as positive along the crystal's net spin moment.", "By Löwdin's projections in the DFT code, Au's d orbitals hold 9.64 electrons, and dxy + dx²−y² − (dxz + dyz)/2 − dz² is −0.02, with z along the axis of Vzz. These counts move charge from anions to cations, so they compare only between sites with like neighbours, and to about 0.03 electron. A positive imbalance makes Vzz more positive, but uneven p orbitals, which aren't counted, often outweigh it.", "The isomer shift is against a source in Pt, from the density at the nucleus by a straight line that is fitted to the measured shifts of 12 sites. It misses those by nearly a fifth of their range, so the shift isn't given as a value."]}, "run_times": {"this_property": ["r²SCAN single point with electric field gradients (4 atoms, 18,000 k-points, spin-polarised): 73 s on 16 vCPUs (Intel Xeon).", "r²SCAN single point with electric field gradients on a coarser k-mesh as a check (4 atoms, 6,615 k-points, spin-polarised): 4.7 min on 4 vCPUs (Intel Xeon).", "r²SCAN single point (4 atoms, 3,456 k-points, spin-polarised): 1.9 min on 4 vCPUs (AMD EPYC).", "Together these used 46 vCPU-minutes."]}}